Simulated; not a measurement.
{"formula": "CdMnCr4Se8", "space_group": "F-43m", "property": "relaxed structure and formation energy", "method": {"name": "r²SCAN", "program": "dft", "known_error": "On compounds other than oxides and halides in our tests, it missed measured formation enthalpies by 0.06 eV per atom and volumes by 1.6% on average. Its competing phases and elements may have used any of our builds. Put on one zero, their energies agreed within 0.13 meV per atom in nine of ten, but about one magnetic run in fifty ended in another state."}, "notes": ["A learned potential took the relaxation's first steps, and DFT finished it. No distortion of lower symmetry was looked for, except any that an order of spins or orbitals brings, so the crystal may be unstable against one.", "The hull is built from a list of measured and predicted phases of these elements, in the same method. Most of those were relaxed by a learned potential and then loosely by DFT, which in a few left the potential's cell as it was.", "In our tests the cohesive energies of 22 transition metals missed by 0.4 eV per atom on average, and a compound carries its elements' errors in proportion.", "A label such as Se1 counts that element's sites, in the structure's order.", "Our list of phases has no other structure of this formula, so none was compared.", "The relaxed crystal is itself among the listed phases, one from the Materials Project.", "r²SCAN can choose the wrong magnetic order, or give one to a crystal that really has none."], "caution": "Some of these results are doubtful; see the notes after them.", "structure": {"cell": {"a": 10.737}, "sites": [["Cd", "4a", 0, 0, 0], ["Mn", "4c", 0.25, 0.25, 0.25], ["Cr", "16e", 0.6248, 0.6248, 0.6248], ["Se", "16e", 0.3859, 0.3859, 0.3859], ["Se", "16e", 0.8605, 0.8605, 0.8605]], "relaxed_in": "r²SCAN", "before_relaxation": {"source": "a calculated one from the Materials Project", "space_group": "F-43m", "cell": {"a": 10.789}, "sites": [["Cd", "4a", 0, 0, 0], ["Mn", "4c", 0.25, 0.25, 0.25], ["Cr", "16e", 0.6248, 0.6248, 0.6248], ["Se", "16e", 0.386, 0.386, 0.386], ["Se", "16e", 0.8595, 0.8595, 0.8595]]}}, "values": {"formation_energy_eV_per_atom": -0.868, "energy_above_hull_meV_per_atom": 2, "cohesive_energy_eV_per_atom": 3.62, "band_gap_eV": 0.73, "gap_is_direct": false, "least_direct_gap_eV": 1.12, "density_g_per_cm3": 5.4, "volume_Å3_per_atom": 22.1, "magnetic_order": "ferromagnetic", "kind_of_order_is_decided_in_this_method": true, "net_moment_μB_per_formula_unit": 17.0, "dimensions_of_bonding": 3, "is_polar": false, "nearest_neighbours_Å": {"Mn–Se": 2.53, "Cr–Se": 2.54, "Cd–Se": 2.59}, "neighbours": {"Cd": "4 Se at 2.59 Å [CdSe₄ tetrahedron]", "Mn": "4 Se at 2.53 Å [MnSe₄ tetrahedron]", "Cr": "6 Se (3 at 2.54 and 3 at 2.57 Å) [CrSe₆ octahedron, angles 83 to 96°]", "Se1": "1 Mn at 2.53 Å and 3 Cr at 2.57 Å", "Se2": "3 Cr at 2.54 Å and 1 Cd at 2.59 Å"}, "shortest_distances_of_other_pairs_Å": {"Cr–Cr": 3.79}, "lowest_mixture_of_other_formulas": [{"formula": "CdCr2Se4", "space_group": "Fd-3m", "share_of_atoms": 0.5, "formation_energy_eV_per_atom": -0.84, "structure_is_from": "the Materials Project"}, {"formula": "MnCr2Se4", "space_group": "Fd-3m", "share_of_atoms": 0.5, "formation_energy_eV_per_atom": -0.9, "structure_is_by_analogy": true}], "energy_above_that_mixture_meV_per_atom": 2}, "notes_on_the_results": {"notes": ["Through its 4 Se, Cd shares corners with 12 Cr. Through its 4 Se, Mn shares corners with 12 Cr. Through its 6 Se, Cr shares edges with 6 Cr, and corners with 3 Cd and 3 Mn.", "The formation energy is relative to hcp Cd, antiferromagnetic δ-Mn (lower in r²SCAN than its usual form), antiferromagnetic bcc Cr and trigonal Se.", "The gap depends on the magnetic order: on the k-points of the final runs in r²SCAN, an order with opposed spins at +16.3 meV per Mn or Cr atom has a gap about 0.4 eV wider than the given order's.", "The band gap is indirect, from Γ to a point near k = (0.9, 0, 0). Both edges of the gap belong to the majority spin. The least direct gap within one spin lies at a point near k = (0.71, 0, 0). Here k is in the reciprocal axes of the conventional cell.", "Without a U, the gap in r²SCAN of a compound with moments on an open d shell can be several times too narrow."]}, "run_times": {"relaxation_and_ground_state": ["r²SCAN single point, 9 runs (spin-polarised): from 21 s (14 atoms, 3×3×3 k-mesh) to 61 s (14 atoms, 4×4×4 k-mesh, light settings) on 4 vCPUs (Intel Xeon), summing to 5.8 min.", "r²SCAN single point, 5 runs (28 atoms, spin-polarised): from 11 s (32 k-points, light settings) to 46 s (64 k-points) on 16 vCPUs (Intel Xeon), summing to 2.4 min.", "r²SCAN relaxation, 3 runs (spin-polarised): from 18 s (14 atoms, 4×4×4 k-mesh, 5 steps) to 29 s (28 atoms, 25 k-points, 4 steps) on 16 vCPUs (Intel Xeon), summing to 67 s.", "r²SCAN single point with band energies, 2 runs (14 atoms, 128 k-points, spin-polarised): 16 s (bands at 32 k-points) and 35 s (bands at 22 k-points) on 16 vCPUs (Intel Xeon).", "r²SCAN single point with band energies (14 atoms, 128 k-points, bands at 6 k-points, spin-polarised): 48 s on 4 vCPUs (Intel Xeon).", "Together these used 96 vCPU-minutes."]}}